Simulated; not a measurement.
{"formula": "CaCu2GaAl", "space_group": "P4/nmm", "property": "relaxed structure and formation energy", "method": {"name": "r²SCAN", "program": "dft", "known_error": "On alloys and other crystals with few anions or none in our tests, it missed measured formation enthalpies by 0.05 eV per atom and volumes by 1.5% on average. Its competing phases and elements may have used any of our builds. Put on one zero, their energies agreed within 0.13 meV per atom in nine of ten, but about one magnetic run in fifty ended in another state."}, "notes": ["A learned potential took the relaxation's first steps, and DFT finished it. No distortion of lower symmetry was looked for, except any that an order of spins or orbitals brings, so the crystal may be unstable against one.", "The hull is built from a list of measured and predicted phases of these elements, in the same method. Most of those were relaxed by a learned potential and then loosely by DFT, which in a few left the potential's cell as it was.", "In our tests the cohesive energies of 22 transition metals missed by 0.4 eV per atom on average, and a compound carries its elements' errors in proportion.", "The states at the Fermi level are averaged over about 0.1 eV.", "A label such as Cu1 counts that element's sites, in the structure's order.", "The formation energy is relative to fcc Ca, fcc Cu, α-Ga and fcc Al.", "Our list of phases has no other structure of this formula, so none was compared."], "structure": {"origin_choice": 2, "cell": {"a": 4.187, "c": 10.078}, "sites": [["Ca", "2c", 0.25, 0.25, 0.2518], ["Cu", "2a", 0.75, 0.25, 0], ["Cu", "2c", 0.25, 0.25, 0.6333], ["Ga", "2b", 0.75, 0.25, 0.5], ["Al", "2c", 0.25, 0.25, 0.8771]], "relaxed_in": "r²SCAN", "before_relaxation": {"source": "a calculated one from the Open Quantum Materials Database", "space_group": "P4/nmm", "origin_choice": 2, "cell": {"a": 4.216, "c": 10.13}, "sites": [["Ca", "2c", 0.25, 0.25, 0.2501], ["Cu", "2a", 0.75, 0.25, 0], ["Cu", "2c", 0.25, 0.25, 0.636], ["Ga", "2b", 0.75, 0.25, 0.5], ["Al", "2c", 0.25, 0.25, 0.8769]]}}, "values": {"formation_energy_eV_per_atom": -0.282, "energy_above_hull_meV_per_atom": 97, "cohesive_energy_eV_per_atom": 3.54, "band_gap_eV": 0.0, "states_at_fermi_level_per_eV_per_atom": 0.43, "unenhanced_sommerfeld_coefficient_mJ_per_K2_per_mol_of_atoms": 1.02, "density_g_per_cm3": 4.96, "volume_Å3_per_atom": 17.67, "magnetic_order": "none", "dimensions_of_bonding": 3, "is_polar": false, "nearest_neighbours_Å": {"Cu–Al": 2.43, "Cu–Ga": 2.49, "Ca–Cu": 3.18}, "neighbours": {"Ca": "8 Cu (4 at 3.18 and 4 at 3.29 Å), 4 Al at 3.23 Å and 4 Ga at 3.26 Å", "Cu1": "4 Al at 2.43 Å, 4 Cu at 2.96 Å and 4 Ca at 3.29 Å [distorted cuboctahedron]", "Cu2": "1 Al at 2.46 Å, 4 Ga at 2.49 Å and 4 Ca at 3.18 Å", "Ga": "4 Cu at 2.49 Å, 4 Ga at 2.96 Å and 4 Ca at 3.26 Å [distorted cuboctahedron]", "Al": "5 Cu (4 at 2.43 and 1 at 2.46 Å) and 4 Ca at 3.23 Å"}, "shortest_distances_of_other_pairs_Å": {"Al–Al": 3.86}, "lowest_mixture_of_other_formulas": [{"formula": "CaCu6Al5", "space_group": "Fddd", "share_of_atoms": 0.48, "formation_energy_eV_per_atom": -0.342, "structure_is_by_analogy": true}, {"formula": "Ca2CuGa3", "space_group": "Cm", "share_of_atoms": 0.32, "formation_energy_eV_per_atom": -0.496, "structure_is_from": "Alexandria"}, {"formula": "CaCuGa", "space_group": "Imm2", "share_of_atoms": 0.12, "formation_energy_eV_per_atom": -0.389, "structure_is_by_analogy": true}, {"formula": "CaCu5", "space_group": "P6/mmm", "share_of_atoms": 0.08, "formation_energy_eV_per_atom": -0.115, "structure_is_from": "the Materials Project"}], "energy_above_that_mixture_meV_per_atom": 97}, "notes_on_the_results": {"notes": ["No lower state came from starting with parallel spins."]}, "run_times": {"relaxation_and_ground_state": ["The learned potential PET-MAD, first guess at the structure, which DFT may not use (10 atoms): 9 s on 4 vCPUs (AMD EPYC).", "r²SCAN single point, 5 runs (10 atoms): from 6 s (196 k-points, light settings) to 22 s (196 k-points, spin-polarised, light settings) on 4 vCPUs (Intel Xeon), summing to 77 s.", "r²SCAN relaxation (10 atoms, 216 k-points, 6 steps): 18 s on 4 vCPUs (Intel Xeon).", "r²SCAN relaxation (10 atoms, 486 k-points, 5 steps): 8 s on 16 vCPUs (AMD EPYC).", "r²SCAN single point with band energies (10 atoms, 256 k-points, bands at 126 k-points): 12 s on 16 vCPUs (Intel Xeon).", "Together these used 12 vCPU-minutes."]}}